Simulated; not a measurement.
{"formula": "PtTiF6", "space_group": "C2/m", "property": "band gap under pressure", "method": {"name": "r²SCAN+rVV10, from cells of slightly less and more volume with the shape and atoms relaxed, at 0 K", "program": "dft", "known_error": "In our tests of r²SCAN on nine mostly stiff crystals without moments, the gap's dE/d ln V was on average 1.0 eV from the measured one and its dE/dP 7 meV per GPa, though a soft crystal's error per GPa can be many times that."}, "notes": ["Its molecules, chains or layers are only weakly bound to one another, so the modulus, and any slope per GPa, is rough.", "The slopes leave out spin–orbit coupling, which can change them.", "The remaining notes are on the crystal's structure and ground state.", "In our tests on compounds of Rh, Ir, Pd, Pt or Au with oxygen or a halogen, the gap in r²SCAN+rVV10 was typically 30 to 50% narrower than HSE06's, which may itself be too wide.", "With spin–orbit coupling a gap in r²SCAN+rVV10 is usually too narrow, so it needn't be nearer the real one than the gap without."], "caution": "Some of these results are doubtful; see the notes after them.", "structure": {"cell": {"a": 8.783, "b": 5.49, "c": 4.705, "beta": 109.68}, "sites": [["Pt", "2a", 0, 0, 0], ["Ti", "2d", 0, 0.5, 0.5], ["F", "4i", 0.3175, 0, 0.5903], ["F", "8j", 0.0895, 0.2514, 0.7993]], "relaxed_in": "r²SCAN+rVV10", "starting_structure": "a calculated one from the Alexandria database"}, "values": {"gap_slope_with_pressure_meV_per_GPa": -38.3, "gap_slope_with_log_volume_eV": 1.21, "least_direct_gap_slope_with_log_volume_eV": 0.7, "hydrostatic_bulk_modulus_GPa": 31.5}, "ground_state": {"method": "r²SCAN+rVV10", "program": "dft", "energy_above_hull_meV_per_atom": 94, "band_gap_eV": 1.76, "band_gap_with_spin_orbit_eV": 1.5, "magnetic_order": "none"}, "notes_on_the_results": {"notes": ["With 2% less and more volume (steps of 0.02 in ln V), and the shape and atoms relaxed, the pressure changes by +0.70 and −0.56 GPa, which is a bulk modulus of 31.5 GPa. Each 1% of volume changes a by 0.71%, b by 0.04% and c by 0.20%, and the angles too.", "The r²SCAN+rVV10 gap changes by −24 meV when squeezed and by +24 meV when stretched, so dE/d ln V is 1.21 eV and dE/dP is −38.3 meV per GPa.", "The least direct gap changes by −14 meV when squeezed and by +14 meV when stretched, so its dE/d ln V is 0.70 eV and its dE/dP is −22.3 meV per GPa.", "A slope of under 1 eV in the volume is within the method's error, so even its sign is unsure.", "The remaining notes are on the crystal's structure and ground state.", "The crystal's relaxation began in space group P-1 with 8 atoms in the primitive cell, and ended within 0.03 Å of the higher symmetry of space group C2/m."]}, "run_times": {"this_property": ["r²SCAN+rVV10 relaxation in a fixed cell, 11 runs (8 atoms, 392 k-points): from 8 s (1 step) to 20 s (6 steps) on 16 vCPUs (AMD EPYC), summing to 2.5 min.", "r²SCAN+rVV10 single point with band energies, 3 runs (8 atoms, 100 k-points, bands at 127 k-points): 6 to 7 s each on 16 vCPUs (AMD EPYC), summing to 19 s.", "Together these used 45 vCPU-minutes."]}}